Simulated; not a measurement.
{"formula": "Nb2O5", "space_group": "C2/m", "property": "effective masses", "method": {"name": "r²SCAN without spin–orbit coupling or phonons, as the bare bands' conductivity masses, averaged over each edge's carriers at 300 K", "program": "The DFT code and BoltzTraP2 26.3.1", "known_error": "In our tests against HSE06 with spin–orbit coupling, r²SCAN's mean masses were 8% off for the electrons of 12 semiconductors and 13% off for the holes of nine, which were mostly too light."}, "notes": ["A carrier's mass is the harmonic mean over directions.", "The distance to the next band is the least at one k-point, among the states within 0.1 eV of the edge.", "Coordinates of k are in the reciprocal axes of the conventional cell.", "The remaining notes are on the crystal's structure and ground state.", "The gap in r²SCAN is typically 20 to 30% too narrow, by our tests."], "caution": "The crystal's structure or ground state is in some doubt; see the notes after the results.", "values": {"electron_mass_mₑ": 0.72, "electron_masses_by_direction_mₑ": {"along b": 0.53, "along c": 0.55, "along a": 2.2}, "electron_density_of_states_mass_mₑ": 0.83, "effective_density_of_conduction_states_at_300_K_per_cm3": 1.9e+19, "conduction_bottom_at": "zone-boundary point k = (1, 0, 0)", "distance_to_the_next_conduction_band_eV": 0.46, "hole_mass_mₑ": 2.4, "hole_masses_by_direction_mₑ": {"along c": 1.1, "along b": 4.3, "along a": 10}, "hole_density_of_states_mass_mₑ": 4.3, "effective_density_of_valence_states_at_300_K_per_cm3": 2.2e+20, "valence_top_at": "zone-boundary point k = (0.5, 0.5, −0.5)", "distance_to_the_next_valence_band_eV": 0.06}, "measured": ["Measured on Nb2O5 (α): electron mass 4 m_e (oxygen-deficient, n-type, Seebeck effect).", "Measured on Nb2O5 (phase not stated): electron mass 3 m_e (density-of-states)."], "structure": {"cell": {"a": 12.895, "b": 3.824, "c": 3.983, "beta": 90.7}, "sites": [["Nb", "4i", 0.1464, 0, 0.0665], ["O", "2a", 0, 0, 0], ["O", "4i", 0.1488, 0, 0.5121], ["O", "4i", 0.3152, 0, 0.996]], "relaxed_in": "r²SCAN", "starting_structure": "a calculated one from the Materials Project"}, "ground_state": {"method": "r²SCAN", "program": "dft", "energy_above_hull_meV_per_atom": 8, "magnetic_order": "none"}, "notes_on_the_results": {"notes": ["The remaining notes are on the crystal's structure and ground state.", "The crystal lies 8 meV per atom above another structure of this formula, a measured one (COD 1528678) in space group C2/c."]}, "run_times": {"this_property": ["r²SCAN single point with band energies, 5 runs (7 atoms, 100 k-points): from 11 s (bands at 302 k-points) to 16 s (bands at 320 k-points) on 4 vCPUs, summing to 71 s.", "BoltzTraP2, band interpolation and Boltzmann transport (7 atoms, 5 bands, 682 irreducible k-points): 13 s on 4 vCPUs (AMD EPYC).", "Together these used 5.6 vCPU-minutes."]}}